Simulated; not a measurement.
{"formula": "Na2Mg2IO6", "space_group": "C2/m", "property": "band gap", "method": {"name": "HSE06, without phonons or spin–orbit coupling", "program": "dft", "known_error": "We have no test on such magnets, and in our tests on 44 magnetic insulators of 3d metals HSE06 missed the measured gap by 0.7 eV on average."}, "notes": ["The least direct gap is taken within one spin.", "HSE06's band edges were sought on its k-mesh, at points where the ground state's bands lie at or near their edges, and where its own levels pointed to a narrower gap. So a place that symmetry doesn't fix is usually taken from those bands, and is only rough.", "HSE06 with spin–orbit coupling isn't set up here for magnets.", "Spin–orbit coupling, which is left out, may change this gap.", "Coordinates of k are in the reciprocal axes of the conventional cell.", "The remaining notes are on the crystal's structure and ground state.", "Without a U, r²SCAN can turn an insulating oxide or halide with moments into a metal.", "r²SCAN can give a metal moments that are too large, or that the real one lacks, and can choose the wrong order."], "structure": {"cell": {"a": 5.381, "b": 9.149, "c": 5.8, "beta": 109.02}, "sites": [["Na", "4g", 0, 0.1747, 0], ["Mg", "4h", 0, 0.3359, 0.5], ["I", "2c", 0, 0, 0.5], ["O", "4i", 0.2463, 0, 0.3046], ["O", "8j", 0.2227, 0.1629, 0.6963]], "relaxed_in": "r²SCAN", "starting_structure": "a calculated one from the Alexandria database"}, "values": {"band_gap_eV": 0.73, "gap_type": "between opposite spins", "valence_top_at": "near k = (0.02, 0.71, 0.48)", "conduction_bottom_at": "Γ", "least_direct_gap_eV": 3.78, "least_direct_gap_at": "near k = (0.02, 0.05, −0.02)", "band_gap_with_spin_orbit_eV": null, "sizes_of_the_largest_moments_within_atomic_spheres_μB": {"O": 0.14, "I": 0.11}}, "ground_state": {"method": "r²SCAN", "program": "dft", "energy_above_hull_meV_per_atom": 115, "band_gap_eV": 0.0, "band_gap_with_spin_orbit_eV": 0.0, "magnetic_order": "ferromagnetic"}, "notes_on_the_results": {"notes": ["The valence top is in the majority spin, and the conduction bottom in the other.", "The structure was relaxed as a metal's, since r²SCAN leaves it no gap."]}, "run_times": {"this_property": ["HSE06 single point with band energies (11 atoms, 5×5×5 k-mesh, bands at 9 k-points, spin-polarised): 47 s on 16 vCPUs (Intel Xeon)."]}}